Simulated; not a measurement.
{"material": "amorphous Al₄₆Hf₃₅Si₁₉ oxide", "family": "amorphous high-κ oxides", "design": {"base": "Al", "second": "Hf", "second_percent": 35, "third": "Si", "third_percent": 19, "fourth": null, "fourth_percent": 0, "nitrogen": 0}, "nominal_atomic_percent": {"Al": 16.61, "Hf": 12.64, "O": 63.9, "Si": 6.86}, "method": "One cell of this glass, which learned potentials quenched from the melt and DFT then relaxed. One cell's values scatter about the glass's. Springs kept the hot anions from pairing. So fast a quench leaves more disorder than a real glass has, and the composition may really crystallise or unmix. VASP then calculated the cells in r²SCAN+rVV10 at one k-point, without spin. A cell counts as relaxed if no force is over 0.15 eV/Å. A learned potential proposes how the ions follow a strain or a field, and directions in which it slides are pinned. That can leave one cell's modulus a fifth too high. The moduli are Voigt's averages, an upper bound. Neighbours are counted within 1.32 times the cation's usual distance to its three nearest anions, and their means are over the cations. The mean bond length averages each kind of bond's median. The formation energy is from the elements' crystals and molecules, whose runs had their own cutoff and k-meshes, with no correction. The electrons' responses are plain r²SCAN's. The spectrum is of independent electrons on a finer mesh, with the empty bands raised by HSE06's shift. Tauc's line is fitted where α is 30,000 to 200,000 per cm, and no gap is given where it ends well below the cells' lowest transitions. The index is at 633 nm, from ε∞ in a finite field, with that spectrum's dispersion.", "check_against_measurements": {"summary": "Against measurements on dense films and bulk glasses of oxides and oxynitrides, this method's mean error, and its root-mean-square error in a change, were: density 1% low and 5% (45 cases); Young's modulus 18% low and 21% (29 cases); index 1% high and 3% (34 cases); dielectric constant κ 3% low and 37% (76 cases); Tauc gap 13% low and 23% (31 cases, and 1 with no value). Over amorphous materials of all sorts, they were 1% high and 2% for 50 bond lengths, and 1% high and 13% for 53 coordination numbers. No formation energy or thermal conductivity was compared.", "properties": {"density": {"bar": "met", "least_change_taken_as_resolved": "12%"}, "Young's modulus": {"bar": "missed, with an error in a change of 21% (23% among films), against a bar of 11% and 64% for predicting no change", "least_change_taken_as_resolved": "26%"}, "refractive index": {"bar": "missed, with an error in a change of 4.1% among films, against a bar of 3.5% and 19% for predicting no change", "least_change_taken_as_resolved": "7%"}, "dielectric constant κ": {"bar": "missed, with an error in a change of 37% (45% among films), against a bar of 15% and 90% for predicting no change", "least_change_taken_as_resolved": "57%"}, "Tauc gap": {"bar": "missed, with an error in a change of 23%, against a bar of 9% and 39% for predicting no change", "least_change_taken_as_resolved": "26%"}, "mean bond length": {"bar": "missed, with an error in a change of 2.7% among films, against a bar of 2% and 22% for predicting no change", "least_change_taken_as_resolved": "4%"}, "mean coordination number": {"bar": "missed, with an error in a change of 13% (15% among films), against a bar of 10% and 69% for predicting no change", "least_change_taken_as_resolved": "17%"}}}, "atoms_in_the_cell": {"Al": 16, "Hf": 12, "O": 62, "Si": 7}, "density_g_per_cm3": 5.36, "youngs_modulus_gpa": 101.778, "mean_coordination": 5.057, "mean_bond_length_angstrom": 1.905, "formation_energy_ev_per_atom": -3.323, "bulk_modulus_gpa": 82.012, "shear_modulus_gpa": 39.352, "failures": [], "structure_from_the_learned_potential": {"cubic_cell_side_angstrom": 10.571, "positions_angstrom": {"Al": [[8.347, 10.518, 5.974], [2.071, 9.761, 0.752], [6.765, 3.842, 4.711], [3.175, 8.977, 8.346], [3.677, 9.802, 5.5], [8.926, 4.494, 2.541], [5.012, 6.907, 5.232], [2.87, 4.53, 6.214], [10.439, 7.501, 10.504], [2.617, 5.87, 9.349], [9.019, 1.53, 0.324], [5.715, 1.852, 0.394], [6.241, 8.692, 7.02], [0.848, 9.486, 6.162], [8.217, 9.019, 3.168], [1.907, 6.862, 4.989]], "Hf": [[10.113, 4.365, 9.97], [0.175, 10.327, 9.247], [0.441, 2.014, 5.367], [7.52, 1.368, 2.815], [0.506, 6.185, 7.448], [8.422, 3.104, 7.518], [7.216, 9.374, 10.405], [5.411, 0.879, 7.998], [1.019, 2.44, 1.653], [7.913, 6.508, 5.341], [2.041, 2.605, 8.382], [5.972, 6.355, 2.389]], "O": [[3.69, 1.67, 8.549], [3.054, 8.623, 1.617], [3.49, 6.136, 5.541], [8.75, 10.546, 9.922], [5.918, 0.388, 9.966], [1.258, 5.336, 5.825], [10.217, 8.186, 8.733], [0.743, 7.75, 6.067], [9.781, 9.793, 7.086], [9.051, 1.72, 6.168], [8.662, 7.83, 0.253], [2.321, 9.937, 9.579], [4.548, 7.391, 3.387], [7.842, 4.408, 6.011], [9.138, 6.674, 7.078], [2.688, 3.461, 1.756], [2.586, 8.564, 4.498], [4.096, 10.089, 3.544], [0.794, 0.177, 5.002], [0.527, 9.022, 0.456], [6.204, 5.5, 4.342], [4.908, 9.297, 8.186], [10.193, 4.318, 7.853], [6.834, 10.469, 6.863], [5.214, 1.241, 1.995], [0.552, 2.715, 3.587], [9.802, 8.304, 3.136], [10.374, 6.34, 1.322], [1.295, 3.371, 10.114], [6.327, 7.206, 0.463], [2.594, 4.678, 8.024], [1.974, 2.878, 6.307], [4.988, 8.668, 5.663], [3.489, 1.96, 3.893], [4.396, 3.63, 5.81], [2.648, 7.318, 8.395], [6.291, 6.853, 6.505], [7.363, 2.08, 0.873], [0.324, 1.101, 0.175], [7.747, 5.522, 1.624], [4.7, 3.173, 0.032], [8.129, 8.533, 6.014], [7.351, 9.818, 1.798], [3.473, 5.522, 0.188], [9.912, 3.679, 1.329], [9.049, 2.688, 9.46], [4.976, 4.718, 2.129], [0.699, 1.191, 7.951], [7.555, 8.491, 8.438], [1.356, 6.644, 3.369], [2.48, 9.662, 6.852], [4.365, 0.838, 6.027], [6.071, 2.217, 4.558], [2.485, 0.694, 1.749], [0.768, 6.07, 9.58], [7.252, 7.596, 3.631], [8.09, 10.483, 4.214], [8.372, 5.498, 9.69], [7.906, 3.363, 3.402], [9.312, 1.24, 2.108], [9.42, 5.745, 3.722], [6.635, 2.44, 7.918]], "Si": [[8.953, 8.29, 7.554], [10.427, 6.839, 2.88], [3.917, 4.202, 1.003], [3.474, 8.572, 3.132], [3.808, 0.924, 2.701], [4.527, 2.191, 5.129], [7.793, 6.45, 0.249]]}}, "structure_relaxed_by_dft": {"cubic_cell_side_angstrom": 10.524, "positions_angstrom": {"Al": [[8.32, 10.477, 5.936], [2.015, 9.773, 0.74], [6.659, 3.818, 4.728], [3.162, 8.942, 8.315], [3.656, 9.758, 5.468], [8.849, 4.46, 2.54], [5.022, 6.886, 5.184], [2.926, 4.512, 6.189], [10.385, 7.475, 10.438], [2.625, 5.858, 9.333], [8.97, 1.51, 0.317], [5.675, 1.861, 0.389], [6.218, 8.637, 6.99], [0.86, 9.422, 6.076], [8.176, 8.979, 3.132], [1.906, 6.794, 4.945]], "Hf": [[10.087, 4.35, 9.955], [0.158, 10.293, 9.164], [0.47, 2.02, 5.429], [7.463, 1.376, 2.812], [0.543, 6.137, 7.413], [8.381, 3.108, 7.504], [7.154, 9.315, 10.333], [5.399, 0.865, 7.969], [0.962, 2.413, 1.705], [7.9, 6.464, 5.304], [2.052, 2.612, 8.371], [5.927, 6.325, 2.36]], "O": [[3.68, 1.64, 8.536], [3.014, 8.625, 1.583], [3.501, 6.111, 5.502], [8.701, 10.492, 9.858], [5.879, 0.386, 9.934], [1.291, 5.275, 5.789], [10.192, 8.142, 8.675], [0.739, 7.688, 6.015], [9.764, 9.746, 7.033], [9.002, 1.715, 6.161], [8.612, 7.78, 0.223], [2.293, 9.913, 9.519], [4.518, 7.379, 3.344], [7.783, 4.39, 5.994], [9.121, 6.613, 7.034], [2.615, 3.483, 1.827], [2.553, 8.515, 4.476], [4.043, 10.06, 3.54], [0.822, 0.201, 4.96], [0.495, 8.998, 0.438], [6.169, 5.494, 4.319], [4.902, 9.23, 8.177], [10.197, 4.262, 7.815], [6.815, 10.412, 6.834], [5.193, 1.241, 1.993], [0.512, 2.73, 3.643], [9.767, 8.262, 3.11], [10.319, 6.297, 1.285], [1.311, 3.372, 10.104], [6.269, 7.165, 0.42], [2.622, 4.67, 8.002], [2.081, 2.858, 6.285], [4.978, 8.641, 5.625], [3.466, 1.978, 3.89], [4.49, 3.64, 5.768], [2.632, 7.288, 8.352], [6.275, 6.827, 6.476], [7.324, 2.084, 0.865], [0.338, 1.093, 0.161], [7.7, 5.492, 1.602], [4.611, 3.156, 0.067], [8.129, 8.483, 5.956], [7.308, 9.764, 1.767], [3.447, 5.533, 0.249], [9.855, 3.67, 1.344], [9.028, 2.672, 9.428], [4.948, 4.662, 2.179], [0.687, 1.237, 7.866], [7.534, 8.431, 8.384], [1.369, 6.588, 3.316], [2.466, 9.606, 6.816], [4.332, 0.828, 6.025], [6.056, 2.144, 4.54], [2.458, 0.721, 1.748], [0.778, 6.045, 9.535], [7.212, 7.557, 3.597], [8.058, 10.436, 4.182], [8.323, 5.443, 9.61], [7.82, 3.362, 3.408], [9.285, 1.249, 2.098], [9.378, 5.713, 3.704], [6.595, 2.442, 7.923]], "Si": [[8.934, 8.232, 7.498], [10.385, 6.793, 2.845], [3.854, 4.189, 1.061], [3.427, 8.543, 3.099], [3.779, 0.945, 2.695], [4.515, 2.167, 5.12], [7.736, 6.402, 0.211]]}}, "run_times": ["melt and quench on the learned potential PET-MAD-S 1.6 (with VASP's single points, to correct its pressure), 6 runs (97 to 102 atoms): 4,460 to 7,865 s each on 4 vCPUs (AMD EPYC).", "r²SCAN+rVV10 relaxation in VASP, 6 runs (97 to 102 atoms): 240 to 685 s each on 16 vCPUs (AMD EPYC, Intel Xeon).", "r²SCAN response to a field in VASP, 4 runs (97 to 102 atoms): 1,081 to 1,826 s each on 16 vCPUs (AMD EPYC).", "r²SCAN+rVV10 force constants in VASP, 4 runs (97 to 102 atoms): 474 to 923 s each on 16 vCPUs (AMD EPYC, Intel Xeon).", "r²SCAN+rVV10 elastic constants in VASP, 6 runs (97 to 102 atoms): 848 to 1,227 s each on 16 vCPUs (AMD EPYC, Intel Xeon).", "HSE06 levels in VASP, 4 runs (97 to 102 atoms): 127 to 282 s each on 16 vCPUs (AMD EPYC, Intel Xeon).", "r²SCAN optical spectrum in VASP, 4 runs (97 to 102 atoms): 406 to 984 s each on 16 vCPUs (AMD EPYC, Intel Xeon)."]}